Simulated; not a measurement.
{"film": "RuAl", "face": "RuAl(100)", "precursor": "Ru(tmm)(CO)3", "co_reactants": ["Al(CH3)3"], "abbreviations": {"tmm": "trimethylenemethane, C4H6"}, "about": "A calculated cycle of thermal atomic layer deposition (ALD), in growth on one face of the film itself, so it says nothing of nucleation on another material. Its values are calculated, and use a measurement only where they say so. The precursor and the process may never have been tried, and volatility wasn't calculated. * marks an adsorbed species, (g) a gas and (s) a solid. Formulas show which atoms are joined, and no multiple bonds.", "caveat": "In rev-vdW-DF2's tests of this slab with Cl, CO and an adatom, a finer k-mesh than the energies' moved an energy of adsorption by up to 0.02 eV (0.9%), a wider cell (where the site was the same) by 0.02 eV (0.9%), and more held layers by 0.02 eV (1.2%), where the percentages are of those energies' mean size.", "series": ["Thermal ALD on RuAl(100) with Al(CH3)3, in which the metal's precursor changes", "Thermal ALD on RuAl(100) from Ru(tmm)(CO)3, in which the co-reactant changes", "Thermal ALD from Ru(tmm)(CO)3 and Al(CH3)3, in which the film or its face changes"], "conditions": "Ru(tmm)(CO)3 at 10 Pa for 2 s, then Al(CH3)3 at 100 Pa for 10 s, each followed by 5 s in vacuum. Single Al(CH3)3 units are in equilibrium with larger molecules, which are taken to land as such units with no barrier.", "method": {"slab": "The slab was cut from the crystal at rev-vdW-DF2's lattice (a = 2.993 Å), and is 8.8 Å thick, with its lowest 57% of atoms held and Al outermost. In rev-vdW-DF2 it had the lowest surface energy of 8 endings of 5 low-index faces that aren't polar, each in its smallest cell, at chemical potentials midway between those of the film's equilibria with its two neighbouring solids.", "dft": "Plane-wave PAW DFT in our DFT code. Each adsorbed fragment and each step was calculated alone on a slab about 11 to 14 Å wide. Learned potentials proposed poses and paths, and rev-vdW-DF2 gave the structures and the adsorbates' harmonic vibrations. r²SCAN+rVV10, optB88-vdW and RPBE are single points on those. optB88-vdW is close kin to rev-vdW-DF2, so their agreement shows little. RPBE has no dispersion, and can leave a molecule unbound on those structures, which acts as a false barrier to its landing, so its kinetics means little for bulky precursors.", "network": "The steps were listed by rule: the loss of each ligand, the scissions of small fragments, chosen transfers of H and of ligands, and the ways to volatile products. A step outside that list may be faster. A metal complex or silane that any of our cycles doses is taken only in the pose in which it lands, even where a step makes it on the face. Some have a form that is lower by 0.2 to about 2 eV, so such a step can be far too slow. A larger ligand breaks down only by the one or two routes that a rough search with the learned potential PET-MAD found easiest, and takes H in one order. That choice matters: for one Ru precursor, adding other cycles' carbon fragments cut the growth 7 to 600 times, and the precursor's own deposition thousands of times. The co-reactant by itself runs on all this cycle's steps, which depend on the precursor's ligands, so its own deposit, and whether growth counts as self-limited, can differ greatly between cycles on one face.", "rates": "Harmonic transition-state theory, on the adsorbates' own modes less a saddle's lowest, with those under 50 cm⁻¹ raised to that, and ideal gases with their full entropy. There's no tunnelling, and equivalent paths count once. Diffusion and a molecule's landing in its adsorbed state are assumed to have no barrier. An atom joins or leaves a solid, with no barrier, as a bare adatom. On a flat face a lone one usually lies well above the solid, so the last ligand may leave more easily at a real step or island. A metal atom can also do so with one of the face's O, as at a kink, and in a further run with one halogen. Either can give etching, which may or may not be real. Where DFT's layers of a compound film's own elements, or of Al or Zn, gather into islands, atoms also pass straight between those and the solids, which can speed etching as well as growth, though a step's values are a lone adatom's. Other atoms first have to leave theirs.", "simulation": "Our own mean-field rate equations, with 15 sites a nm² and nothing fitted to measurements, ran from the clean face for up to 100 cycles. Residues can go on building up for thousands, so even a growth that isn't marked as still changing may later fall, or stop. By-products never return, one with a metal, Si or B but no C or H leaves no faster than its vapour pressure in that functional allows (where it isn't also a reactant, and the calculated solids and 100 Pa of O2 can make it up; RPBE's is often many powers of ten above the others', and can give false etching), and the face keeps its structure. In a cycle, residues stay on top and block the face, and a solid that their chemical potentials favour is only noted. The precursor was also run by itself, on the steps that all its cycles on this face share, and once more with its metal's carbides, nitrides, oxides and phosphides free to grow and one atomic layer of the film within reach. Any carbon of its own can also become graphite, with no barrier, in a third such run, and in no other. In those three its own O, and its N except on a nitride, are crowded as its other fragments are. No other solid has a surface of its own, so the model can miss the growth of an oxide that ends a real window. The cycles ended sooner only where they repeated exactly, or were very slow to integrate. Any others are marked as still changing if their deposit varied by over 5% plus 0.005 atoms a nm² in the last 30, unless they swing. A swing's mean can depend on the time steps. The metal and each calculated compound of the film's two elements can grow, with no barrier to nucleation or to mixing, though a bare metal atom reaches a compound only through its pure solid, and one atomic layer of the earlier film can react in each cycle, or in the whole of a reactant's run by itself. Many windows rest on that depth. Bare foreign adatoms that are under 1e-20 a site name no solid, unless the face also holds islands of them, or bare carbon chains.", "crowding": "A fragment's binding weakens as in DFT's layers of it, or of one with the same two or more atoms other than H, and steeply beyond the densest, which a small cell can make too sharp for a large ligand. Any other, and NH3, is raised by the layer's spreading pressure times its van der Waals footprint, and if it's volatile by at most its binding. Any attraction in DFT's layers is left out, unless single atoms gather into islands. A gas with a calculated vapour pressure counts as volatile above 1e-4 Pa, a sharp switch that can itself start or stop the growth. Only this cycle's own layers lend their curves, so another cycle on this face may crowd the same fragment differently. A molecule that may lie on top of the layer takes almost no room, so one that evaporates slowly can pile up past a layer. A metal complex's saddle is raised as its reactants are, and any other by the mean of its two sides. There are no hydrogen bonds between unlike species, so NH3 and H2O are hindered too much. In 5678 of our rev-vdW-DF2 calculations of a fragment or a saddle in a layer of another, made after this rule was chosen, the mean rise was 0.52 eV, and 0.80 eV by this rule, whose mean error was 0.50 eV (77% of the rises' mean size). 40% of those layers were of O, CO, Cl or F, and 75% on pure metals. A full layer can jam, since a step's products need their whole size in it, which can give a false lack of growth. Growth can be very sensitive to those sizes: making one residue 7% smaller cut one cycle's a hundredfold, and giving fragments that differ only in H their own sizes, in place of one, moved some onsets by over 200 K, in several functionals alike. The model also assumes that H crowds only H, that bare metal atoms crowd only each other, that a co-reactant's own O, N, halogen, Si, B, Al or Zn species crowd only each other (but for O beside a halide or oxide precursor), and that all the rest crowd each other. In DFT's layers those groups do crowd each other. The assumption stands in for a real layer's defects and for reactions on top of it, so the groups' amounts can add up to more than a real face holds. One further run has a single group. Where a layer was calculated in two cells, and its lone fragment binds more strongly in the wider one than in the narrower, that gain is left out, as is any smaller repulsion."}, "checks_against_measurements": ["This model missed our pass mark against published processes (70% of each outcome right, and temperatures within 50 K, better than guessing their median and 75% in order). So did an earlier version, whose cases guided its changes. It ran at its own doses, on flat faces, and is fitted to no case, but wasn't built blind to any. Growth counted, self-limited or not, at any temperature that the paper tried, unless one foreign solid stayed favoured. The figures are rev-vdW-DF2's. Its new cases are too few for a pass. Of 6 processes that grew the metal, it grew it in 3, but all of those are just old cases with one more dose. In 6 that grew an oxide or a nitride, it grew no metal, but nothing else either. For 7 precursors, its temperatures of decomposition were a mean 219 K from the published ones (42% of the absolute temperature; +162 K with its sign), or 120 K (23%; +40 K) if their carbon can become graphite, against 85 K for guessing their median. Many of the published ones are only upper bounds, and one is disputed. On the old cases, which are no test of the changes, it grew the metal in 19 of the 24 that did (RPBE in 4, and rev-vdW-DF2 in 2 if every adsorbate crowds every other), and wrongly in 3 of the 11 that didn't. It was off by 78 K (16%; +58 K) in 18 lowest reported temperatures of growth, against 47 K for guessing, and by 267 K (50%; +255 K) in 8 of decomposition, or 126 K (24%; +37 K) with graphite, against 86 K. Temperatures outside 50 to 650 °C count as those ends, and without graphite 9 of the 15 precursors didn't decompose below 650 °C. Most of the processes that grew the metal burn the ligands of Ru, Rh or Ir, and none confirms the model's growth from a chloride, or of a silicide or an aluminide.", "Against the tabulated enthalpies of 26 whole reactions of 12 precursors (halides, carbonyls and RuO₄), for each molecule of precursor, the mean absolute error was 1.57 eV (47% of the mean size) in rev-vdW-DF2, 1.59 (47%) in r²SCAN+rVV10, 1.94 (57%) in optB88-vdW and 1.76 (52%) in RPBE. Every one was too far uphill in every method, so the methods' spread doesn't show this error. VASP repeated three of them in all but RPBE, and was a further 0.05 to 0.36 eV uphill (2% to 13% of the error). In rev-vdW-DF2, 93 differences between them of over 0.3 eV (5.1 on average) were 15% off, and 95% had the right sign. So rev-vdW-DF2 missed our pass mark (0.5 eV and 15%). For 3 that burn two precursors' ligands, the mean absolute error was 5.53 eV (8.9% of the mean size) in rev-vdW-DF2, 4.46 (7.1%) in r²SCAN+rVV10, 5.67 (9.1%) in optB88-vdW and 4.88 (7.8%) in RPBE. So rev-vdW-DF2 missed our pass mark (the same).", "Against 15 barriers of small molecules on Ru, Rh, Ir and NiAl, derived from measurements (three are those of functionals that match molecular beams, one of them RPBE), the mean absolute error was 0.41 eV (46% of the mean size) in rev-vdW-DF2, 0.50 (55%) in r²SCAN+rVV10, 0.35 (39%) in optB88-vdW and 0.16 (18%) in RPBE. On average rev-vdW-DF2 put the 7 from the gas 0.56 eV (77%) too low, the 5 splittings on the surface 0.29 eV (31%) too low and the 3 recombinations 0.28 eV (22%) too high. In rev-vdW-DF2, 29 differences between them of over 0.2 eV (0.87 on average) were 58% off, and 86% had the right sign. So rev-vdW-DF2 missed our pass mark (0.2 eV and 25%, with differences under 50% off and 85% right in sign). RPBE met it. Trends between faces are barely tested. No measured case had a halogen, a precursor or a large ligand, or was on Mo or a silicide.", "Against 9 binding energies of H, O and small molecules on Ru, Rh and Ir, derived from measurements, the mean absolute error was 0.33 eV (29% of the mean size) in rev-vdW-DF2, 0.49 (43%) in r²SCAN+rVV10, 0.33 (29%) in optB88-vdW and 0.29 (25%) in RPBE. In rev-vdW-DF2, all of them were too strong. RPBE's error is mostly that of NH₃ and two alkanes, which it binds too weakly or not at all. In rev-vdW-DF2, 7 differences between them of over 0.2 eV (0.61 on average) were 25% off, and 100% had the right sign. So rev-vdW-DF2 missed our pass mark (0.2 eV and 25%, with differences under 50% off and 85% right in sign). Trends between faces are barely tested. No measured case had a halogen, a precursor or a large ligand, or was on Mo or a compound."], "this_network": {"fragments": 61, "steps": {"with a saddle": 86, "with no saddle on their lowest proposed path": 1}, "layers": 14}, "how_steps_are_given": "Each functional's list is the reaction energy and the barrier (electronic, in eV), and log10 of the rate constant per second at 200, 300 and 400 °C. All are for the bare face, and count from reactants that lie apart, so crowding changes them. A rate is the constant times each reactant's coverage, and a landing's is for one site at its dose's pressure. The bonds and the prefactor are rev-vdW-DF2's, and the prefactor goes with the electronic barrier at 300 °C. The lists of fastest steps rank only scissions, chosen transfers and desorption, and not additions or most other reverse steps, which may be faster.", "cycle": {"simulation": "rev-vdW-DF2's at 375 °C", "outcome": "unlimited growth, off the film's composition, with solid C favoured; the co-reactant by itself, from the clean face, goes on depositing its own metal", "its last cycle's balance for each Ru atom, to two figures, without traces but with side reactions, which an endless supply of gas can make huge": "Ru(tmm)(CO)3(g) + 6.4 Al(CH3)3(g) → 0.072 Ru4Al13(s) + 0.7 RuAl6(s) + 1.2 Al(s) + 0.05 CH3C(CH2)CH3(g) + 0.32 CH3CCH(g) + 1.4 C2H2(g) + 3 CO(g) + 0.73 H2(g) + 19 CH3(g) + 0.074 CH4(g)", "route": "One closed route along that cycle's net flows, for one unit of RuAl6. Others run beside it, so its net reaction needn't be the balance. By rev-vdW-DF2's free energies, about 1e-2 Pa of each by-product would stop it, and the model lets none build up. This route uses up RuAl6 in the dose of Ru(tmm)(CO)3, unlike the simulated dose as a whole, which gains it.", "net": {"reaction": "Ru(tmm)(CO)3(g) + 6 Al(CH3)3(g) → RuAl6(s) + CH3CCH(g) + 1/2 C2H2(g) + 3 CO(g) + 1/2 H2(g) + 18 CH3(g)", "electronic energy, and free energy at 200, 300 and 400 °C with each gas at 1 bar, in eV": {"rev-vdW-DF2": [35.07, 22.87, 20.71, 18.58], "r²SCAN+rVV10": [32.21, 20.0, 17.85, 15.72], "optB88-vdW": [35.08, 22.88, 20.72, 18.59], "RPBE": [32.43, 20.23, 18.07, 15.94]}, "agreement": "The functionals agree on the sign at 300 °C, where they differ by up to 2.87 eV, or 15% of its mean size.", "by_other_methods": {"about": "Enthalpy at 298 K, partly from measurement. The gases and the solid's free atoms are in each method, in Gaussians, with rev-vdW-DF2's vibrations. The atoms condense by their elements' measured enthalpies of sublimation (CRC Handbook, 2000), and a compound forms from its elements in rev-vdW-DF2. It has no spin–orbit coupling, whose lowering of a heavy atom would put deposition further downhill. No rate or simulation uses it. Against the tabulated enthalpies of 12 reductions of gaseous halides and oxides by H₂, the mean absolute error was 0.46 eV (20% of the mean size) in ωB97M-V, 0.55 (23%) in ωB97M(2) and 0.35 (15%) in CCSD(T). So ωB97M-V missed our pass mark (0.5 eV and 15%). On the 26 reactions by which the slabs' methods were checked, the mean absolute error was 0.72 eV (21% of the mean size) in ωB97M-V, 0.85 (25%) in ωB97M(2) and 0.32 (9.4%) in CCSD(T). On the 3 that burn ligands, the mean absolute error was 1.68 eV (2.7% of the mean size) in ωB97M-V, 1.68 (2.7%) in ωB97M(2) and 0.32 (2.1%) in CCSD(T) (on the 1 that gave a value). No scored case had Rh or Ir.", "enthalpy_at_25_°C_eV": {"CCSD(T)": 31.96, "ωB97M-V": 32.97, "ωB97M(2)": 33.7}}}, "doses": [{"dose": "Ru(tmm)(CO)3", "sum": "13/11 RuAl6(s) + Ru(tmm)(CO)3(g) → 6/11 Ru4Al13(s) + CH2C(CH)CH2* + 3 CO(g) + 1/2 H2(g)", "steps": [{"step": "Ru(tmm)(CO)3(g) → Ru(tmm)(CO)3*", "rev-vdW-DF2": [-1.53, 0.0, 3.7, 3.7, 3.6], "r²SCAN+rVV10": [-1.53, 0.0, 3.7, 3.7, 3.6], "optB88-vdW": [-1.71, 0.0, 3.7, 3.7, 3.6], "RPBE": [-0.26, 0.0, 1.3, 0.9, 0.7]}, {"step": "Ru(tmm)(CO)3* → Ru(CO)3* + tmm*", "note": "Its top is the highest of several saddles.", "rev-vdW-DF2": [-2.79, 0.27, 10.2, 10.7, 11.0], "r²SCAN+rVV10": [-2.73, 0.34, 9.4, 10.0, 10.5], "optB88-vdW": [-2.75, 0.27, 10.1, 10.6, 11.0], "RPBE": [-2.91, 0.3, 9.8, 10.4, 10.8], "bonds_at_the_saddle": "Ru–C 2.21 Å", "log10_prefactor": 13.0}, {"step": "Ru(CO)3* → Ru(CO)2* + CO*", "rev-vdW-DF2": [0.96, 1.55, -3.7, -0.9, 1.1], "r²SCAN+rVV10": [1.18, 1.76, -6.0, -2.8, -0.6], "optB88-vdW": [0.87, 1.52, -3.4, -0.7, 1.2], "RPBE": [0.83, 1.77, -6.1, -2.9, -0.6], "bonds_at_the_saddle": "Ru–C 3.48 Å", "log10_prefactor": 12.7}, {"step": "Ru(CO)2* + tmm* → Ru(tmm)(CO)2*", "rev-vdW-DF2": [0.29, 0.62, 6.4, 7.5, 8.3], "r²SCAN+rVV10": [0.16, 0.49, 7.7, 8.6, 9.2], "optB88-vdW": [0.34, 0.66, 6.0, 7.2, 8.0], "RPBE": [0.54, 0.81, 4.3, 5.8, 6.8], "bonds_at_the_saddle": "Ru–C 2.85 Å", "log10_prefactor": 13.0}, {"step": "Ru(tmm)(CO)2* → Ru(tmm)(CO)* + CO*", "rev-vdW-DF2": [1.07, 1.44, -3.1, -0.4, 1.4], "r²SCAN+rVV10": [1.0, 1.43, -2.9, -0.3, 1.5], "optB88-vdW": [1.14, 1.34, -2.1, 0.4, 2.1], "RPBE": [0.96, 1.56, -4.4, -1.5, 0.5], "bonds_at_the_saddle": "Ru–C 2.77 Å", "log10_prefactor": 12.2}, {"step": "Ru(tmm)(CO)* → Ru(tmm)* + CO*", "rev-vdW-DF2": [1.4, 1.48, -3.1, -0.4, 1.6], "r²SCAN+rVV10": [1.55, 1.55, -3.9, -1.0, 1.1], "optB88-vdW": [1.32, 1.47, -3.0, -0.3, 1.7], "RPBE": [1.22, 1.6, -4.4, -1.4, 0.7], "bonds_at_the_saddle": "Ru–C 2.44 Å", "log10_prefactor": 12.7}, {"step": "Ru(tmm)* → Ru(CH2C(CH)CH2)* + H*", "rev-vdW-DF2": [0.76, 1.69, -4.0, -1.1, 0.9], "r²SCAN+rVV10": [1.13, 1.81, -5.2, -2.1, 0.1], "optB88-vdW": [0.59, 1.74, -4.5, -1.5, 0.6], "RPBE": [0.82, 1.77, -4.8, -1.8, 0.3], "bonds_at_the_saddle": "C–H 1.40 Å", "log10_prefactor": 13.8}, {"step": "Ru(CH2C(CH)CH2)* → Ru* + CH2C(CH)CH2*", "rev-vdW-DF2": [0.09, 0.81, 4.1, 5.6, 6.6], "r²SCAN+rVV10": [0.25, 0.94, 2.7, 4.5, 5.7], "optB88-vdW": [0.0, 0.74, 4.8, 6.2, 7.2], "RPBE": [-0.03, 0.73, 4.9, 6.3, 7.2], "bonds_at_the_saddle": "Ru–C 2.73 Å", "log10_prefactor": 12.7}, {"step": "CO* → CO(g)", "times": "3", "rev-vdW-DF2": [0.86, 0.86, 6.8, 8.2, 9.2], "r²SCAN+rVV10": [0.86, 0.86, 6.7, 8.2, 9.1], "optB88-vdW": [0.88, 0.88, 6.6, 8.0, 9.0], "RPBE": [0.59, 0.59, 9.6, 10.5, 11.1], "log10_prefactor": 15.7}, {"step": "2 H* → H2*", "times": "1/2", "rev-vdW-DF2": [0.34, 1.19, 0.7, 2.8, 4.3], "r²SCAN+rVV10": [0.15, 1.0, 2.8, 4.5, 5.8], "optB88-vdW": [0.44, 1.35, -1.0, 1.4, 3.2], "RPBE": [0.33, 1.31, -0.6, 1.8, 3.5], "bonds_at_the_saddle": "H–H 1.11 Å", "log10_prefactor": 13.3}, {"step": "H2* → H2(g)", "times": "1/2", "rev-vdW-DF2": [0.05, 0.05, 11.7, 11.7, 11.6], "r²SCAN+rVV10": [0.04, 0.04, 11.8, 11.7, 11.6], "optB88-vdW": [0.06, 0.06, 11.6, 11.6, 11.5], "RPBE": [-0.01, 0.0, 12.3, 12.1, 12.0], "log10_prefactor": 12.1}, {"step": "Ru* → Ru(s)", "reaction_energy_eV": {"rev-vdW-DF2": -1.54, "r²SCAN+rVV10": -1.83, "optB88-vdW": -1.37, "RPBE": -1.11}}, {"step": "4/11 RuAl6(s) → 1/11 Ru4Al13(s) + Al*", "times": "13/4", "reaction_energy_eV": {"rev-vdW-DF2": 0.8, "r²SCAN+rVV10": 1.06, "optB88-vdW": 0.71, "RPBE": 0.76}}, {"step": "4/13 Ru(s) + Al* → 1/13 Ru4Al13(s)", "times": "13/4", "reaction_energy_eV": {"rev-vdW-DF2": -1.43, "r²SCAN+rVV10": -1.78, "optB88-vdW": -1.38, "RPBE": -1.39}}]}, {"dose": "Al(CH3)3", "sum": "6/11 Ru4Al13(s) + 6 Al(CH3)3(g) + CH2C(CH)CH2* → 24/11 RuAl6(s) + CH3CCH(g) + 1/2 C2H2(g) + 18 CH3(g)", "steps": [{"step": "Al(CH3)3(g) → Al(CH3)3*", "times": "6", "rev-vdW-DF2": [-1.49, 0.0, 5.0, 4.9, 4.9], "r²SCAN+rVV10": [-1.71, 0.0, 5.0, 4.9, 4.9], "optB88-vdW": [-1.47, 0.0, 5.0, 4.9, 4.9], "RPBE": [-0.55, 0.0, 4.2, 3.4, 2.9]}, {"step": "Al(CH3)3* → Al(CH3)2* + CH3*", "times": "6", "rev-vdW-DF2": [0.43, 0.95, 3.7, 5.4, 6.6], "r²SCAN+rVV10": [0.63, 1.13, 1.8, 3.8, 5.3], "optB88-vdW": [0.37, 0.91, 4.1, 5.8, 6.9], "RPBE": [0.24, 0.85, 4.7, 6.3, 7.3], "bonds_at_the_saddle": "Al–C 3.68 Å", "log10_prefactor": 13.7}, {"step": "CH2C(CH)CH2* → CH2C(C)CH2* + H*", "rev-vdW-DF2": [0.48, 1.3, 0.2, 2.5, 4.0], "r²SCAN+rVV10": [0.59, 1.29, 0.3, 2.5, 4.1], "optB88-vdW": [0.44, 1.35, -0.3, 2.0, 3.6], "RPBE": [0.51, 1.43, -1.2, 1.3, 3.0], "bonds_at_the_saddle": "C–H 2.03 Å", "log10_prefactor": 13.9}, {"step": "CH2C(C)CH2* → CH2C(C)CH* + H*", "rev-vdW-DF2": [1.47, 1.87, -5.0, -1.8, 0.4], "r²SCAN+rVV10": [1.7, 1.94, -5.7, -2.4, -0.1], "optB88-vdW": [1.45, 1.94, -5.7, -2.4, -0.1], "RPBE": [1.54, 1.98, -6.2, -2.8, -0.4], "bonds_at_the_saddle": "C–H 1.60 Å", "log10_prefactor": 14.7}, {"step": "CH2C(C)CH* → CH2CC* + CH*", "rev-vdW-DF2": [0.21, 1.28, 1.2, 3.5, 5.1], "r²SCAN+rVV10": [0.22, 1.2, 2.0, 4.1, 5.7], "optB88-vdW": [0.18, 1.32, 0.7, 3.1, 4.7], "RPBE": [0.1, 1.27, 1.3, 3.5, 5.1], "bonds_at_the_saddle": "C–C 2.18 Å", "log10_prefactor": 14.7}, {"step": "Al(CH3)2* → Al(CH3)* + CH3*", "times": "6", "rev-vdW-DF2": [0.34, 0.6, 6.4, 7.4, 8.2], "r²SCAN+rVV10": [0.66, 0.93, 2.8, 4.5, 5.7], "optB88-vdW": [0.33, 0.55, 6.9, 7.9, 8.6], "RPBE": [0.27, 0.68, 5.5, 6.7, 7.6], "bonds_at_the_saddle": "Al–C 3.56 Å", "log10_prefactor": 12.7}, {"step": "CH2CC* + H* → CH3CC*", "rev-vdW-DF2": [-0.25, 1.27, -0.3, 2.0, 3.7], "r²SCAN+rVV10": [-0.48, 1.13, 1.2, 3.3, 4.7], "optB88-vdW": [-0.14, 1.39, -1.6, 1.0, 2.8], "RPBE": [-0.36, 1.4, -1.7, 0.8, 2.7], "bonds_at_the_saddle": "C–H 1.70 Å", "log10_prefactor": 13.2}, {"step": "CH3CC* + H* → CH3CCH*", "rev-vdW-DF2": [-0.41, 0.5, 7.8, 8.7, 9.4], "r²SCAN+rVV10": [-0.44, 0.33, 9.6, 10.2, 10.6], "optB88-vdW": [-0.46, 0.6, 6.8, 7.9, 8.6], "RPBE": [-0.54, 0.61, 6.6, 7.7, 8.5], "bonds_at_the_saddle": "C–H 1.78 Å", "log10_prefactor": 13.1}, {"step": "CH3CCH* → CH3CCH(g)", "rev-vdW-DF2": [1.65, 1.65, -0.1, 2.8, 4.9], "r²SCAN+rVV10": [1.53, 1.53, 1.2, 3.9, 5.8], "optB88-vdW": [1.75, 1.75, -1.2, 1.9, 4.1], "RPBE": [1.16, 1.16, 5.1, 7.1, 8.5], "log10_prefactor": 17.3}, {"step": "Al(CH3)* → Al* + CH3*", "times": "6", "rev-vdW-DF2": [-0.21, 0.18, 10.7, 11.0, 11.3], "r²SCAN+rVV10": [-0.04, 0.4, 8.4, 9.1, 9.6], "optB88-vdW": [-0.28, 0.11, 11.5, 11.7, 11.8], "RPBE": [-0.32, 0.21, 10.4, 10.8, 11.1], "bonds_at_the_saddle": "Al–C 2.97 Å", "log10_prefactor": 12.7}, {"step": "1/11 Ru4Al13(s) + Al* → 4/11 RuAl6(s)", "times": "6", "reaction_energy_eV": {"rev-vdW-DF2": -0.8, "r²SCAN+rVV10": -1.06, "optB88-vdW": -0.71, "RPBE": -0.76}}, {"step": "CH3* → CH3(g)", "times": "18", "rev-vdW-DF2": [2.35, 2.35, -8.4, -4.3, -1.4], "r²SCAN+rVV10": [2.12, 2.12, -5.9, -2.2, 0.3], "optB88-vdW": [2.38, 2.38, -8.7, -4.5, -1.6], "RPBE": [2.03, 2.03, -5.0, -1.5, 1.0], "log10_prefactor": 16.4}, {"step": "2 CH* → C2H2*", "times": "1/2", "rev-vdW-DF2": [-0.87, 0.91, 2.8, 4.5, 5.7], "r²SCAN+rVV10": [-0.76, 0.92, 2.6, 4.4, 5.6], "optB88-vdW": [-1.01, 0.93, 2.5, 4.3, 5.5], "RPBE": [-1.04, 1.05, 1.2, 3.2, 4.6], "bonds_at_the_saddle": "C–C 2.32 Å", "log10_prefactor": 12.5}, {"step": "C2H2* → C2H2(g)", "times": "1/2", "rev-vdW-DF2": [1.75, 1.75, -1.6, 1.5, 3.7], "r²SCAN+rVV10": [1.64, 1.64, -0.4, 2.5, 4.6], "optB88-vdW": [1.84, 1.84, -2.5, 0.8, 3.1], "RPBE": [1.39, 1.39, 2.2, 4.7, 6.4], "log10_prefactor": 17.0}]}]}, "competing_reactions": {"fastest_steps_of_each_reactant_and_ligand": {"Ru(tmm)(CO)3*": [{"step": "Ru(tmm)(CO)3* → Ru(CO)3* + tmm*", "values": "as above"}, {"step": "Ru(tmm)(CO)3* → Ru(tmm)(CO)2* + CO*", "note": "Its top is the highest of several saddles.", "rev-vdW-DF2": [-1.54, 0.36, 8.5, 9.1, 9.5], "r²SCAN+rVV10": [-1.4, 0.45, 7.6, 8.4, 8.9], "optB88-vdW": [-1.54, 0.46, 7.5, 8.2, 8.8], "RPBE": [-1.54, 0.76, 4.3, 5.6, 6.6], "bonds_at_the_saddle": "Ru–C 2.58 Å", "log10_prefactor": 12.3}, {"step": "Ru(tmm)(CO)3* → Ru(tmm)(CO)3(g)", "rev-vdW-DF2": [1.53, 1.53, 1.8, 4.6, 6.5], "r²SCAN+rVV10": [1.53, 1.53, 1.8, 4.6, 6.5], "optB88-vdW": [1.71, 1.71, 0.0, 3.1, 5.2], "RPBE": [0.26, 0.26, 13.0, 13.1, 13.1], "log10_prefactor": 18.1}], "Al(CH3)3*": [{"step": "Al(CH3)3* → Al(CH3)3(g)", "rev-vdW-DF2": [1.49, 1.49, 3.7, 6.3, 8.1], "r²SCAN+rVV10": [1.71, 1.71, 1.4, 4.4, 6.5], "optB88-vdW": [1.47, 1.47, 3.9, 6.5, 8.2], "RPBE": [0.55, 0.55, 13.0, 13.1, 13.1], "log10_prefactor": 19.4}, {"step": "Al(CH3)3* → Al(CH3)2* + CH3*", "values": "as above"}], "tmm*": [{"step": "tmm* → CH2C(CH)CH2* + H*", "rev-vdW-DF2": [0.74, 1.56, -2.1, 0.5, 2.4], "r²SCAN+rVV10": [0.96, 1.58, -2.4, 0.3, 2.2], "optB88-vdW": [0.68, 1.64, -3.0, -0.2, 1.8], "RPBE": [0.78, 1.68, -3.4, -0.6, 1.4], "bonds_at_the_saddle": "C–H 1.42 Å", "log10_prefactor": 14.2}], "CO*": [{"step": "CO* → CO(g)", "values": "as above"}, {"step": "CO* → C* + O*", "rev-vdW-DF2": [-0.47, 0.68, 4.5, 5.7, 6.5], "r²SCAN+rVV10": [-0.29, 0.87, 2.5, 4.0, 5.1], "optB88-vdW": [-0.59, 0.61, 5.3, 6.3, 7.0], "RPBE": [-0.27, 1.0, 1.1, 2.9, 4.1], "bonds_at_the_saddle": "C–O 2.13 Å", "log10_prefactor": 11.7}], "CH3*": [{"step": "CH3* → CH2* + H*", "rev-vdW-DF2": [0.78, 1.94, -7.1, -3.8, -1.4], "r²SCAN+rVV10": [1.02, 2.0, -7.7, -4.3, -1.8], "optB88-vdW": [0.7, 2.04, -8.2, -4.7, -2.2], "RPBE": [0.83, 2.09, -8.7, -5.1, -2.5], "bonds_at_the_saddle": "C–H 1.45 Å", "log10_prefactor": 13.3}, {"step": "CH3* → CH3(g)", "values": "as above"}]}, "the_precursor_alone": {"about": "One dose and purge of the precursor on the clean face at 400 °C, in rev-vdW-DF2's simulation.", "gases_given_off_less_taken_up_per_nm2": {"CO(g)": 3.6, "Ru(tmm)(CO)3(g)": -2.0, "H2(g)": 0.6, "C2H2(g)": 0.041, "CH3C(CH2)CH3(g)": 0.018, "CH3CCH(g)": 0.0053}, "left_on_each_nm2": {"tmm*": 1.2, "Ru(CO)2*": 1.1, "CH2C(C)CH2*": 0.47, "CH2C(CH)CH2*": 0.18}, "one_of_its_routes": "Ru(tmm)(CO)3(g) → Ru(CO)2* + tmm* + CO(g)", "steps": [{"step": "Ru(tmm)(CO)3(g) → Ru(tmm)(CO)3*", "values": "as above"}, {"step": "Ru(tmm)(CO)3* → Ru(CO)3* + tmm*", "values": "as above"}, {"step": "Ru(CO)3* → Ru(CO)2* + CO*", "values": "as above"}, {"step": "CO* → CO(g)", "values": "as above"}]}, "by_thermodynamics": {"about": "Each reactant's most favourable overall reaction by itself or with the film, whatever its rate, among the calculated solids and this network's gases, by rev-vdW-DF2's free energy at 300 °C.", "Ru(tmm)(CO)3": {"reaction": "2 RuAl(s) + Ru(tmm)(CO)3(g) → Al2O3(s) + 3 Ru(s) + 11/2 C(s) + 3/2 CH4(g)", "electronic energy, and free energy at 200, 300 and 400 °C with each gas at 1 bar, in eV": {"rev-vdW-DF2": [-11.11, -10.55, -10.43, -10.3], "r²SCAN+rVV10": [-11.76, -11.2, -11.08, -10.95], "optB88-vdW": [-11.56, -11.0, -10.88, -10.75], "RPBE": [-7.97, -7.41, -7.29, -7.16]}, "agreement": "The functionals agree on the sign at 300 °C, where they differ by up to 3.79 eV, or 38% of its mean size."}, "Al(CH3)3": {"reaction": "2 RuAl(s) + Al(CH3)3(g) → Ru2Al3(s) + 3/4 C(s) + 9/4 CH4(g)", "electronic energy, and free energy at 200, 300 and 400 °C with each gas at 1 bar, in eV": {"rev-vdW-DF2": [-2.11, -2.4, -2.47, -2.52], "r²SCAN+rVV10": [-2.29, -2.58, -2.64, -2.7], "optB88-vdW": [-1.95, -2.24, -2.3, -2.36], "RPBE": [-1.98, -2.27, -2.34, -2.4]}, "agreement": "The functionals agree on the sign at 300 °C, where they differ by up to 0.34 eV, or 14% of its mean size."}}, "decomposition_in_the_gas": {"method": "Single points in Gaussian bases in our DFT code, on PBE0-D3(BJ) structures, for the single steps that a search with the learned potential OrbMol-v2 found likeliest. Saddles have transition-state theory's rates, and bonds that break without one a ceiling, from rejoining at every collision. The rates are for 10 Pa of the vapour in 100 Pa of N2, and are forward ones alone, so less is lost where the products rejoin. Surfaces, chains and routes of several steps aren't counted, and can be far faster. Against 5 measured rates of silanes' and aluminium alkyls' eliminations at high pressure, the rates were off by a mean factor of 18.1 in ωB97M-V, 19.8 in PBE0-D3(BJ) and 86.0 in r²SCAN-D4. As free-energy barriers, in ωB97M-V, 8 differences between them of over 0.2 eV (0.68 on average) were 29% off, and 100% had the right sign. So ωB97M-V missed our pass mark (tenfold, with differences under 50% off and 85% right in sign). No transition metal's rate was checked, nor the slowing at low pressure. These rates aren't in the simulation.", "Ru(tmm)(CO)3": {"fastest_at_400_°C": "Ru(tmm)(CO)3 → Ru(tmm)(CO)2 + CO", "log10 of a ceiling on the calculated channels' forward rate per second at 200, 300 and 400 °C": {"ωB97M-V": [-0.9, 2.5, 4.6], "PBE0-D3(BJ)": [-3.2, 0.6, 3.2], "r²SCAN-D4": [-3.7, 0.2, 2.9], "ωB97M(2)": [-2.6, 1.1, 3.6], "CCSD(T)": [-1.5, 2.0, 4.3]}}, "Al(CH3)3": {"fastest_at_400_°C": "Al(CH3)3 → Al(CH3)2 + CH3", "log10 of a ceiling on the calculated channels' forward rate per second at 200, 300 and 400 °C": {"ωB97M-V": [-21.6, -14.8, -9.9], "PBE0-D3(BJ)": [-18.9, -12.6, -8.1], "r²SCAN-D4": [-17.6, -11.4, -7.1], "ωB97M(2)": [-21.1, -14.3, -9.6], "CCSD(T)": [-20.3, -13.7, -9.0]}}}}, "simulated_growth": {"about": "Simulated every 25 °C. Growth is the metal's atoms a nm² in the last cycle, and counts from 0.15. It's unlimited, as in chemical vapour deposition, if it's over 30 or if a dose of the precursor by itself still deposits over a quarter as much after 200 to 1,900 s of it, on the shared steps, which lack any traps or routes that this cycle's add. That deposit may then still be changing, by tenfold or more. What one reactant deposits otherwise is named at about that share, and etching is a net loss of the metal. Such rates assume an endless supply of gas. Self-limited growth needn't be saturated, since the cycle may clear the residues that stop a reactant by itself. A window is where growth is self-limited, the metal's share of the deposit is within 9 at.% of the film's, the precursor doesn't go on depositing with its residues, and no foreign solid is named. One is named only if it's favoured at the end of every dose (in unlimited growth, of the precursor's), among the elements and the incomplete set of compounds, nearly all binary, that were calculated. The face also has to hold over one atom a nm² of each of its foreign elements, even if only in whole ligands, so a solid may be favoured within a window too. Of several, the one that gains most for each of its atoms is named, though another may be more stable. All four functionals put every checked deposition from a halide, a carbonyl or RuO4 too far uphill, by about half of its enthalpy's mean size, so a lack of growth, or etching, may be false even where they agree.", "doubt": "Any metal from the precursor by itself grows at this compound face's rates, though it would soon cover the face, so such growth may be false. The precursor's carbon has no sink in the model's main runs, so any that stays shuts the face, and limits the growth by assumption. A lack of deposition by the precursor alone, or a window's upper end, is therefore no sign that it's stable. In the other limit, if its carbon can also become graphite with no barrier, which may be too easy, the precursor alone first goes on depositing at 400 °C in rev-vdW-DF2. Only bare C atoms and chains become graphite, so any other fragments can jam the face, and delay that by over 100 K.", "rev-vdW-DF2": {"outcomes": {"50 to 325 °C": "no growth of RuAl, with solid C favoured", "350 °C": "no growth of RuAl, with solid C favoured; the co-reactant by itself, from the clean face, goes on depositing its own metal", "375 to 425 °C": "unlimited growth, off the film's composition, with solid C favoured; the co-reactant by itself, from the clean face, goes on depositing its own metal", "450 °C": "unlimited growth, off the film's composition, with solid C favoured; a dose converts or removes nearly all of the main solid within reach, so the amounts may depend on that assumed depth; the co-reactant by itself, from the clean face, goes on depositing its own metal", "475 to 650 °C": "unlimited growth, off the film's composition, with solid C favoured; the co-reactant by itself, from the clean face, goes on depositing its own metal"}, "°C": [100, 150, 200, 250, 300, 350, 400], "Ru in a cycle": [0, 0, 0, 0.02, 0, 0.07, 0.44], "Al in a cycle": [0, 0, 0, 0.051, 0.046, 0.38, 3.9], "Ru from the precursor alone, with no sink for its carbon": [0, 0, 0, 0, 0.0059, 0.022, 0.25], "Ru from the precursor alone, if its residues can form solids, and its carbon graphite, with no barrier": [0, 0, 0, 0, 0.0059, 0.023, 0.21], "atoms from Al(CH3)3 alone, in one dose after a long exposure of the clean face": [0, 0, 0.0091, 0, 0.023, 0.45, 5.0], "still_changing_in_the_last_cycle": "275 °C", "earlier_cycles_that_did_grow_where_the_last_doesn't,_if_ten_or_more": {"300 °C": 10, "325 °C": 10}, "C left in broken ligands by its first dose": [0, 0.0054, 0.028, 0.059, 0.18, 0.76, 2.7], "at_350_°C_where_the_cycles_give_no_growth": {"left_on_each_nm2": {"Al*": 7.1, "tmm*": 1.5, "CH2C(C)CH2*": 0.78, "CHCC*": 0.72}, "most_limiting_step": "None was confirmed. Making CH2CC* + H* → CH3CC* ten times faster both ways raises the growth a few cycles later from 0.07 to 0.13, the most of 26 tried that pile up no residue, but that gain fades. Over the last 20 of 200 more cycles the mean growth is 0.084 with that haste, and 0.071 without. No other step was followed so long."}}, "r²SCAN+rVV10": {"outcomes": {"50 to 250 °C": "no growth of RuAl, with solid C favoured", "275 to 300 °C": "no growth of RuAl, with solid C favoured; the co-reactant by itself, from the clean face, goes on depositing its own metal", "325 to 375 °C": "the cycles deposit an excess of the co-reactant's metal, with solid C favoured; the co-reactant by itself, from the clean face, goes on depositing its own metal", "400 to 650 °C": "unlimited growth, off the film's composition, with solid C favoured; the co-reactant by itself, from the clean face, goes on depositing its own metal"}, "°C": [100, 150, 200, 250, 300, 350, 400], "Ru in a cycle": [0, 0, 0, 0, 0.011, 0.017, 0.19], "Al in a cycle": [0, 0, 0, 0.046, 0.59, 6.2, 67], "Ru from the precursor alone, with no sink for its carbon": [0, 0, 0, 0, 0, 0.021, 0.085], "Ru from the precursor alone, if its residues can form solids, and its carbon graphite, with no barrier": [0, 0, 0, 0, 0, 0.021, 0.061], "atoms from Al(CH3)3 alone, in one dose after a long exposure of the clean face": [0, 0, 0.0057, 0.021, 0.78, 8.7, 68], "still_changing_in_the_last_cycle": "275 °C", "C left in broken ligands by its first dose": [0, 0, 0.011, 0.023, 0.052, 0.19, 0.83], "at_300_°C_where_the_cycles_give_no_growth": {"left_on_each_nm2": {"Al*": 5.9, "Ru(tmm)*": 1.6, "tmm*": 1.2, "Ru(CO)3*": 0.27}, "most_limiting_step": "None was confirmed. Making Ru(CH2C(CH)CH2)* → Ru* + CH2C(CH)CH2* ten times faster both ways raises the growth a few cycles later from 0.011 to 0.047, the most of 13 tried that pile up no residue, but that gain fades. Over the last 20 of 200 more cycles the mean growth is 0.0011 with that haste, and 0.004 without. No other step was followed so long."}}, "optB88-vdW": {"outcomes": {"50 to 325 °C": "no growth of RuAl, with solid C favoured", "350 to 375 °C": "no growth of RuAl, with solid C favoured; the co-reactant by itself, from the clean face, goes on depositing its own metal", "400 to 450 °C": "unlimited growth, off the film's composition, with solid C favoured; the co-reactant by itself, from the clean face, goes on depositing its own metal", "475 °C": "unlimited growth, off the film's composition, with solid C favoured; a dose converts or removes nearly all of the main solid within reach, so the amounts may depend on that assumed depth; the co-reactant by itself, from the clean face, goes on depositing its own metal", "500 to 650 °C": "unlimited growth, off the film's composition, with solid C favoured; the co-reactant by itself, from the clean face, goes on depositing its own metal"}, "°C": [100, 150, 200, 250, 300, 350, 400], "Ru in a cycle": [0, 0, 0, 0, 0, 0.025, 0.24], "Al in a cycle": [0, 0, 0, 0.058, 0.047, 0.27, 2.8], "Ru from the precursor alone, with no sink for its carbon": [0, 0, 0, 0.029, 0, 0.012, 0.076], "Ru from the precursor alone, if its residues can form solids, and its carbon graphite, with no barrier": [0, 0, 0, 0.029, 0, 0.013, 0.098], "atoms from Al(CH3)3 alone, in one dose after a long exposure of the clean face": [0, 0, 0.0087, 0, 0.008, 0.31, 3.1], "still_changing_in_the_last_cycle": "250 and 350 °C", "C left in broken ligands by its first dose": [0, 0, 0.036, 0.091, 0.2, 0.6, 2.3], "at_375_°C_where_the_cycles_give_no_growth": {"left_on_each_nm2": {"Al*": 9.2, "CHCC*": 2.7, "tmm*": 0.71, "CH2C(C)CH2*": 0.54}, "most_limiting_step": "CHCC* → C2* + CH*, in the dose and purge of Al(CH3)3. Its barrier on the bare face is 2.05 eV. Made ten times faster both ways, it raises the growth a few cycles later from 0.065 to 0.17, the most of 26 tried that pile up no residue. Over the last 20 of 200 more cycles the mean growth is 0.1 with that haste, and 0.06 without."}}, "RPBE": {"outcomes": {"50 to 375 °C": "no growth of RuAl, with solid C favoured", "400 to 500 °C": "no growth of RuAl, with solid C favoured; the co-reactant by itself, from the clean face, goes on depositing its own metal", "525 to 575 °C": "unlimited growth, off the film's composition, with solid C favoured; the co-reactant by itself, from the clean face, goes on depositing its own metal", "600 to 650 °C": "unlimited growth, off the film's composition; the co-reactant by itself, from the clean face, goes on depositing its own metal"}, "°C": [100, 150, 200, 250, 300, 350, 400], "Ru in a cycle": [0, 0, 0, 0, 0, 0, 0], "Al in a cycle": [0, 0, 0, 0.024, 0.059, 0.092, 0.12], "Ru from the precursor alone, with no sink for its carbon": [0, 0, 0, 0, 0, 0, 0], "Ru from the precursor alone, if its residues can form solids, and its carbon graphite, with no barrier": [0, 0, 0, 0, 0, 0, 0], "atoms from Al(CH3)3 alone, in one dose after a long exposure of the clean face": [0, 0, 0, 0.021, 0.059, 0.11, 0.18], "still_changing_in_the_last_cycle": "325 to 475 °C", "C left in broken ligands by its first dose": [0, 0, 0, 0.013, 0.026, 0.07, 0.26], "at_400_°C_where_the_cycles_give_no_growth": {"left_on_each_nm2": {"Al*": 4.1, "Ru(CO)2*": 2.2, "CHCC*": 0.45, "Ru(CO)*": 0.16}, "most_limiting_step": "None was confirmed. Making Ru(CO)2* → Ru(CO)* + CO* ten times faster both ways raises the growth a few cycles later from 0.0011 to 0.0023, the most of 1 tried that pile up no residue, but that gain fades. Over the last 20 of 200 more cycles the mean growth is 0.015 with that haste, and 0.01 without. No other step was followed so long."}}, "rev-vdW-DF2, if every adsorbate crowds every other": {"50 to 325 °C": "no growth of RuAl, with solid C favoured", "350 to 375 °C": "no growth of RuAl, with solid C favoured; the co-reactant by itself, from the clean face, goes on depositing its own metal", "400 to 650 °C": "unlimited growth, off the film's composition, with solid C favoured; the co-reactant by itself, from the clean face, goes on depositing its own metal"}}, "one_simulated_cycle": {"about": "Cycle 100 of rev-vdW-DF2's simulation at 375 °C, on each nm². Only the largest amounts are given.", "doses": [{"dose": "Ru(tmm)(CO)3", "gases_given_off_less_taken_up": {"CO(g)": 0.52, "Ru(tmm)(CO)3(g)": -0.19, "C2H2(g)": 0.074, "H2(g)": 0.044, "CH3CCH(g)": 0.022, "CH3C(CH2)CH3(g)": 0.0085}, "left_after_its_purge": {"Al*": 8.1, "tmm*": 1.5, "CH2C(C)CH2*": 0.84, "CHCC*": 0.36, "CH2C(CH)CH2*": 0.24, "Ru(CO)2*": 0.07}, "change_in_solids": {"Al(s)": -0.64, "RuAl6(s)": 0.086}}, {"dose": "Al(CH3)3", "gases_given_off_less_taken_up": {"CH3(g)": 3.6, "Al(CH3)3(g)": -1.2, "C2H2(g)": 0.2, "H2(g)": 0.096, "CO(g)": 0.046, "CH3CCH(g)": 0.038, "CH4(g)": 0.014}, "left_after_its_purge": {"Al*": 8.2, "tmm*": 1.4, "CH2C(C)CH2*": 0.94, "CHCC*": 0.29, "CH2C(CH)CH2*": 0.24}, "change_in_solids": {"Al(s)": 0.87, "RuAl6(s)": 0.048}}]}, "simulated_window_up_to_400_°C": {"rev-vdW-DF2": "none", "r²SCAN+rVV10": "none", "optB88-vdW": "none", "RPBE": "none", "agreement": "No functional has one.", "rev-vdW-DF2, if every adsorbate crowds every other": "none"}}